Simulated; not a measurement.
{"formula": "BaPb3Br4F4", "space_group": "P4mm", "property": "orbital make-up of the electronic states", "method": {"name": "r²SCAN, with Löwdin's projections of the states", "program": "our DFT code", "known_error": "In our tests on 61 crystals, our DFT code and VASP agreed within 0.05 eV on a centre and 1 point on a share nine times in ten, but another choice of orbitals often changes a share by 10 to 60% of itself, and typically moves a centre by 0.1 eV, or by 0.3 for an early metal's d and 0.7 for a metal's p."}, "notes": ["Our DFT code projects the states on free atoms' orbitals, made orthogonal by Löwdin's method, and our own script averages over energy, so counts and shares are approximate.", "A shell's centre is the mean energy of the middle 80% of its filled states, over all its element's atoms, and its marks are the means around their 10% and 90% points. Its count includes its share of the bonds, so a formally empty shell has one too.", "What a shell has below the lowest energy that is counted, as in the 2s bands of N, O and F, is left out, so its count can be short.", "Energies are from the valence-band top, and states are counted down to −12 eV, or −17 for Ba 5p and Pb 6s. A shell may have gaps between its marks, so its centre is a mean and needn't be a level. Weight in a distant band can pull a mark far out, and the centre too.", "The shares of the highest filled and the lowest empty state are means over any states that are degenerate with them. Those within 0.3 eV can differ, since a flatter band nearby can outweigh that state.", "The rest of the states lies in shells that aren't named, such as most elements' outer s, or in no orbital, as between the atoms. Most metals' empty p shells aren't projected on, so their neighbours' counts and shares take in part of that weight.", "The empty d shell of Ba is projected on for the shares, and not for the counts.", "The d shell of Ba is wide enough to take in part of the neighbours' states, so its weight in the filled states can be too high.", "These states are calculated without spin–orbit coupling, which would split Ba 5p, Br 4p and Pb 6p.", "The remaining notes are on the crystal's structure and ground state.", "Without spin–orbit coupling, the gap in r²SCAN of a halide of Tl or Pb is typically about 10% too narrow.", "With spin–orbit coupling a gap in r²SCAN is usually too narrow, so it needn't be nearer the real one than the gap without."], "structure": {"cell": {"a": 4.278, "c": 15.17}, "sites": [["Ba", "1a", 0, 0, 0], ["Pb", "1a", 0, 0, 0.4976], ["Pb", "1b", 0.5, 0.5, 0.1954], ["Pb", "1b", 0.5, 0.5, 0.684], ["Br", "1a", 0, 0, 0.2722], ["Br", "1a", 0, 0, 0.7608], ["Br", "1b", 0.5, 0.5, 0.421], ["Br", "1b", 0.5, 0.5, 0.9125], ["F", "2c", 0.5, 0, 0.101], ["F", "2c", 0.5, 0, 0.5908]], "relaxed_in": "r²SCAN", "starting_structure": "a calculated one, made by putting other elements into a structure from the Materials Project or the Crystallography Open Database and relaxing it with the learned potential PET-OMat"}, "values": {"filled_shells": {"Ba 5p": {"electrons_per_atom": 6.0, "centre_eV": -10.62, "lower_mark_eV": -10.8, "upper_mark_eV": -9.7}, "Pb 6s": {"electrons_per_atom": 1.9, "centre_eV": -5.81, "lower_mark_eV": -7.1, "upper_mark_eV": -0.9}, "Pb 6p": {"electrons_per_atom": 0.9, "centre_eV": -2.91, "lower_mark_eV": -4.2, "upper_mark_eV": -0.8}, "Br 4p": {"electrons_per_atom": 5.5, "centre_eV": -1.04, "lower_mark_eV": -2.6, "upper_mark_eV": -0.3}, "F 2p": {"electrons_per_atom": 5.7, "centre_eV": -3.35, "lower_mark_eV": -4.9, "upper_mark_eV": -2.2}}, "shares_within_0.3_eV_of_the_valence_band_top_percent": {"Br 4p": 84, "Pb 6s": 10, "F 2p": 4, "Pb 6p": 1, "the rest": 1}, "shares_within_0.3_eV_of_the_conduction_band_bottom_percent": {"Pb 6p": 82, "Br 4p": 4, "Ba 5d": 2, "F 2p": 1, "Pb 6s": 1, "the rest": 10}, "shares_of_the_highest_filled_state_percent": {"Br 4p": 88, "Pb 6s": 9, "Pb 6p": 1, "the rest": 1}, "shares_of_the_lowest_empty_state_percent": {"Pb 6p": 84, "Br 4p": 3, "Ba 5d": 1, "Pb 6s": 1, "the rest": 11}}, "ground_state": {"method": "r²SCAN", "program": "our DFT code", "energy_above_hull_meV_per_atom": 12, "magnetic_order": "none"}, "notes_on_the_results": {"notes": ["The highest energy at which Ba 5p holds most of the states is −10.35 eV, and the next band begins 3.20 eV above that."]}, "run_times": {"this_property": ["Our DFT code, r²SCAN single point with density of states, 2 runs (12 atoms, 108 k-points, 676-point k-mesh for the density of states): 24 to 34 s each on 16 vCPUs (Intel Xeon).", "Of these, the runs added for the analysis of the shells (methods run: r²SCAN) used 6.4 vCPU-minutes.", "Of these, the runs added for the analysis of the band edges (methods run: r²SCAN) used 9.1 vCPU-minutes.", "A calculation may also rest on runs that weren't added for it."]}}